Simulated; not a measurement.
{"material": "LaRu2As2", "space_group": "I4/mmm (139)", "method": "Plane-wave PAW DFT in our DFT code, on a perfect, fully ordered crystal, which may really be disordered, or stable only at another pressure or temperature. The main method, r²SCAN, relaxed it at 0 K within its space group, and searched its primitive cell for a lower electronic or magnetic state. Its Fermi surface is in r²SCAN, PBEsol, LAK (the meta-GGA of Lebeda, Aschebrock and Kümmel), HSE06 and r²SCAN with spin–orbit coupling, all from that structure and any moments, with no further search. Spin–orbit coupling is left out unless it's named. The interpolated bands were cut into sheets at a row of energies, for a thermal mean at 295 K, and Chambers's formula was summed over the electrons' semiclassical orbits on them, without magnetic breakdown. Except in any section on phonons, the scattering isn't calculated. Every state is assumed to have either the same mean free path λ or the same relaxation time, whose size then cancels from the weak-field Hall coefficient.", "definitions": "The Hall tensor R is that of E = (R B) × J, and is negative for electrons. Its mean is a third of its trace. The Hall density is 1/|eR|, from that mean, and counts the carriers only for a single round pocket. ρλ is the resistivity times an equal path, and its mean is that of the mean conductivity. The Hall mobility is the size of the mean R over the mean resistivity, so in an anisotropic metal it mixes directions. It's left out where the anisotropy is extreme, or puts it above the mobility for every choice of axes. The ballistic conductance is per area of the named plane. x lies along a, y in the plane of a and b, and z at right angles to both.", "tests": "Our tests, as shares of a Hall tensor's largest component (or of 0.5e-10 m³/C, if that is more), for assumed scattering: in the main method, finer meshes and sheets moved about 4,000 metals' tensors at 0 K by a median 0.3%, about one in 100 by over 10%, and the worst by 56%. Our own sum over the triangles stands in for the orbits where the usual sheets failed, where ρλ differs over tenfold between directions, or where the tensors at 0 and 295 K lie very far apart. In PBEsol, VASP with BoltzTraP2 repeated 131 cells of up to 8 atoms within a median 2.5% for equal paths and 5% for equal times, though a tenth were over about 20% off, and the worst 73%. The finer settings moved the mean transverse magnetoresistance at 100 T nm by a median 0.3% of itself and up to 20%, where it's over 0.001%. HSE06's k-mesh is twice as coarse as the others', and neither it nor the phonons' meshes were tested.", "lab_check": "Our Hall coefficients missed their lab check, which was fixed beforehand for equal paths. In 15 nonmagnetic compounds at room temperature, two of them silicides and none an aluminide, the main method's differed from the measured ones by a median 59%, with one sign wrong, and 5 of 14 elements' signs were wrong too. For equal times the compounds' differed by 57%, with no sign wrong. With the phonons' own scattering they differed by 39%, with no sign wrong, in the 14 that gave a value. Most of the measurements are of films or were read off figures, and three doubtful ones were left out. Other studies of three of our worst misses, which we looked for only afterwards, differ from those used by up to tenfold and lie nearer to ours, so these figures may overstate our errors up to twofold.", "series": ["Crystals in I4/mmm with 2 As, 2 Ru and 1 X in the primitive cell: Hall coefficients", "Crystals in I4/mmm with 2 As, 1 La and 2 X in the primitive cell: Hall coefficients", "Crystals in I4/mmm with 1 La, 2 Ru and 2 X in the primitive cell: Hall coefficients"], "doubts": ["Some of these results are doubtful; see the notes after them."], "with_the_phonons'_scattering": "Its phonons weren't calculated, so its stability is unchecked too.", "Hall_coefficient_at_295_K_for_assumed_scattering_1e-10_m3_C": {"r²SCAN": {"equal_mean_free_paths": {"field along a": 1.89, "field along c": -5.25, "mean": -0.486}, "equal_relaxation_times": {"field along a": 2.3, "field along c": -4.96, "mean": -0.12}}, "PBEsol": {"equal_mean_free_paths": {"field along a": 1.9, "field along c": -5.57, "mean": -0.593}, "equal_relaxation_times": {"field along a": 2.1, "field along c": -4.84, "mean": -0.217}}, "LAK": {"equal_mean_free_paths": {"field along a": 1.9, "field along c": -4.86, "mean": -0.352}, "equal_relaxation_times": {"field along a": 2.57, "field along c": -4.5, "mean": 0.215}}, "HSE06": {"equal_mean_free_paths": {"field along a": 2.03, "field along c": -4.63, "mean": -0.19}, "equal_relaxation_times": {"field along a": 2.92, "field along c": -3.92, "mean": 0.638}}, "r²SCAN with spin–orbit coupling": {"equal_mean_free_paths": {"field along a": 1.91, "field along c": -5.26, "mean": -0.484}, "equal_relaxation_times": {"field along a": 2.35, "field along c": -4.9, "mean": -0.069}}}, "its_mean_for_equal_paths": {"sign": "All 5 methods with a value have it negative, though they share that assumption.", "range_across_methods_1e-10_m3_C": 0.403, "as_percent_of_their_mean_size": 96.0, "equal_times_give_the_opposite_sign_in": ["LAK", "HSE06"]}, "from_that_mean": {"PBEsol": {"sign": "as of electrons", "Hall_density_1e22_per_cm3": 10.5, "Hall_density_per_atom": 2.01, "Hall_mobility_for_each_nm_of_path_cm2_V_s": 0.398}}, "by_band_in_r²SCAN_for_equal_paths": {"about": "The bands near the Fermi level, upwards in energy, but for those with next to no part. Two that a screw axis sticks together on a face of the zone count as one.", "bands": [{"percent_of_the_conductivity": 22.7, "part_of_the_mean_Hall_coefficient_1e-10_m3_C": 1.28}, {"percent_of_the_conductivity": 59.4, "part_of_the_mean_Hall_coefficient_1e-10_m3_C": -0.053}, {"percent_of_the_conductivity": 17.9, "part_of_the_mean_Hall_coefficient_1e-10_m3_C": -1.72}]}, "magnetoresistance": {"about": "The rise of the resistivity in a field, in % and to no finer than 0.001, for equal paths. It depends only on the field times the path. A mean is over fields and currents along x, y and z. These values have no lab check.", "transverse_mean": {"r²SCAN": {"100 T nm": 0.46, "1000 T nm": 18.0}, "PBEsol": {"100 T nm": 0.49, "1000 T nm": 18.0}, "LAK": {"100 T nm": 0.49, "1000 T nm": 18.0}, "HSE06": {"100 T nm": 0.51, "1000 T nm": 19.0}, "r²SCAN with spin–orbit coupling": {"100 T nm": 0.43, "1000 T nm": 18.0}}, "longitudinal_mean": {"r²SCAN": {"100 T nm": 0.2, "1000 T nm": 10.0}, "PBEsol": {"100 T nm": 0.22, "1000 T nm": 11.0}, "LAK": {"100 T nm": 0.21, "1000 T nm": 10.0}, "HSE06": {"100 T nm": 0.24, "1000 T nm": 12.0}, "r²SCAN with spin–orbit coupling": {"100 T nm": 0.18, "1000 T nm": 9.8}}, "in_r²SCAN_at_100_T_nm": {"field along x": {"current along x": 0.26, "current along y": 0.33, "current along z": 0.79}, "field along y": {"current along x": 0.33, "current along y": 0.26, "current along z": 0.79}, "field along z": {"current along x": 0.26, "current along y": 0.26, "current along z": 0.078}}}, "Fermi_surface": {"r²SCAN": {"rho_lambda_1e-16_ohm_m2": {"along a": 21.9, "along c": 9.22, "mean": 15.0}, "mean_speed_1e5_m_s": 5.37, "ballistic_conductance_1e15_S_m2": {"(001)": 0.663, "(100)": 0.387, "(110)": 0.373, "(101)": 0.447, "(111)": 0.414}}, "PBEsol": {"rho_lambda_1e-16_ohm_m2": {"along a": 22.7, "along c": 8.82, "mean": 14.9}, "mean_speed_1e5_m_s": 5.03, "ballistic_conductance_1e15_S_m2": {"(001)": 0.685, "(100)": 0.382, "(110)": 0.365, "(101)": 0.445, "(111)": 0.409}}, "LAK": {"rho_lambda_1e-16_ohm_m2": {"along a": 21.6, "along c": 9.35, "mean": 15.0}, "mean_speed_1e5_m_s": 5.65, "ballistic_conductance_1e15_S_m2": {"(001)": 0.66, "(100)": 0.392, "(110)": 0.38, "(101)": 0.448, "(111)": 0.417}}, "HSE06": {"rho_lambda_1e-16_ohm_m2": {"along a": 22.0, "along c": 9.72, "mean": 15.5}, "mean_speed_1e5_m_s": 6.65, "ballistic_conductance_1e15_S_m2": {"(001)": 0.638, "(100)": 0.384, "(110)": 0.372, "(101)": 0.437, "(111)": 0.408}}, "r²SCAN with spin–orbit coupling": {"rho_lambda_1e-16_ohm_m2": {"along a": 21.9, "along c": 9.25, "mean": 15.0}, "mean_speed_1e5_m_s": 5.34, "ballistic_conductance_1e15_S_m2": {"(001)": 0.662, "(100)": 0.387, "(110)": 0.372, "(101)": 0.447, "(111)": 0.413}}}, "at_0_K": {"Hall_coefficient_1e-10_m3_C": {"r²SCAN": {"equal_mean_free_paths": {"field along a": 1.89, "field along c": -5.22, "mean": -0.483}, "equal_relaxation_times": {"field along a": 2.27, "field along c": -4.96, "mean": -0.139}}}, "largest_change_of_a_component_with_finer_meshes_and_sheets_in_r²SCAN": {"equal_mean_free_paths": {"1e-10_m3_C": 0.005, "percent_of_the_largest_component": 0.1}, "equal_relaxation_times": {"1e-10_m3_C": 0.001, "percent_of_the_largest_component": 0.0}}}, "copper_calculated_likewise": {"Hall_coefficient_at_295_K_1e-10_m3_C": {"with_the_phonons'_scattering": {"r²SCAN": -0.399, "PBEsol": -0.389, "RPBE": -0.477}, "equal_mean_free_paths": {"r²SCAN": -0.357, "PBEsol": -0.358, "LAK": -0.35, "HSE06": -0.375}, "equal_relaxation_times": {"r²SCAN": -0.452, "PBEsol": -0.453, "LAK": -0.444, "HSE06": -0.472}}, "transverse_magnetoresistance_at_100_T_nm_percent": {"r²SCAN": 0.027, "PBEsol": 0.027, "LAK": 0.027, "HSE06": 0.028}}, "structure_in_r²SCAN": {"conventional_cell": {"lengths_A": [4.1741, 4.1741, 10.9624], "angles_deg": [90.0, 90.0, 90.0]}, "primitive_vectors_A": [[-2.0871, 2.0871, 5.4812], [2.0871, -2.0871, 5.4812], [2.0871, 2.0871, -5.4812]], "fractional_sites": [["La", 0.0, 0.0, 0.0], ["Ru", 0.75, 0.25, 0.5], ["Ru", 0.25, 0.75, 0.5], ["As", 0.3619, 0.3619, 0.0], ["As", 0.6381, 0.6381, 0.0]]}, "notes_on_the_results": {"doubts": ["In r²SCAN its bands' parts of the mean Hall coefficient for equal paths nearly cancel, so unequal scattering could change even its sign.", "In r²SCAN its ρλ differs 2.4-fold between directions, so a polycrystal's Hall coefficient can lie far from this mean."]}, "run_times": ["r²SCAN relaxation of the crystal, with a search for lower electronic states, in our DFT code (5 atoms): 342 s on 32 vCPUs (Intel Xeon).", "r²SCAN Fermi sheets at 295 K, with their orbits in a magnetic field, in our DFT code (5 atoms): 61 s on 16 vCPUs (AMD EPYC).", "r²SCAN Fermi sheets at 0 K, with their orbits in a magnetic field, in our DFT code, 2 runs (5 atoms): 18 to 45 s each on 16 vCPUs (AMD EPYC).", "PBEsol Fermi sheets at 295 K, with their orbits in a magnetic field, in our DFT code (5 atoms): 52 s on 16 vCPUs (AMD EPYC).", "LAK Fermi sheets at 295 K, with their orbits in a magnetic field, in our DFT code (5 atoms): 63 s on 16 vCPUs (Intel Xeon).", "HSE06 Fermi sheets at 295 K, with their orbits in a magnetic field, in our DFT code (5 atoms): 85 s on 16 vCPUs (AMD EPYC).", "r²SCAN with spin–orbit coupling Fermi sheets at 295 K, with their orbits in a magnetic field, in our DFT code (5 atoms): 72 s on 16 vCPUs (AMD EPYC)."]}